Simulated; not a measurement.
{"formula": "ZnCrRhO4", "space_group": "Imma", "property": "altermagnetism and spin splitting", "method": {"name": "r²SCAN+U (U = 1 eV on Cr)", "program": "dft", "known_error": "Its classing of a given order agreed with a second analysis for all 137 antiferromagnets in our tests, so it is as sure as the calculated order and structure."}, "notes": ["These values belong to the calculated collinear order, which may well not be the real one, and another order would have others.", "The remaining notes are on the crystal's structure and ground state.", "In our tests on oxides, the gap in r²SCAN with a U missed measured ones by 0.5 eV on average, and was about as often too wide as too narrow.", "r²SCAN+U can choose the wrong magnetic order, or give one to a crystal that really has none."], "structure": {"cell": {"a": 5.887, "b": 6.036, "c": 8.395}, "sites": [["Zn", "4e", 0, 0.25, 0.6299], ["Cr", "4c", 0.25, 0.25, 0.25], ["Rh", "4a", 0, 0, 0], ["O", "8h", 0, 0.0254, 0.2444], ["O", "8i", 0.2333, 0.25, 0.013]], "relaxed_in": "r²SCAN+U (U = 1 eV on Cr)", "starting_structure": "a calculated one from the Alexandria database"}, "values": {"is_altermagnet": false, "largest_spin_moment_within_a_sphere_μB": 2.44, "best_other_order_less_best_altermagnet_meV_per_magnetic_atom": -1.0}, "ground_state": {"method": "r²SCAN+U", "program": "dft", "energy_above_hull_meV_per_atom": 0, "magnetic_order": "antiferromagnetic"}, "notes_on_the_results": {"notes": ["In the calculated order, spins are opposed in all of the Cr–Cr pairs at 2.94 Å. The real crystal's pattern can be another.", "It isn't an altermagnet, since a translation takes one spin's atoms to the other's, which makes the two spins' bands the same at every k-point. Of the orders that were searched, the best altermagnet lies 1 meV per Cr higher. That compares the best order of each sort on the structure and k-points of the search's rougher runs, and so leaves out what each gains by relaxing."]}}